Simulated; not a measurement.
{"formula": "ScNi4Au", "space_group": "F-43m", "property": "electric field gradients and quadrupole couplings", "method": {"name": "r²SCAN", "program": "our DFT code", "known_error": "In our tests on 74 crystals, none a known magnet or with a U, 83 quadrupole couplings lay typically 10% from the measured ones, but small ones can be far off, and in four salts with nearly degenerate d orbitals Fe's Mössbauer splittings were mostly 1.6 to 3 times too large."}, "notes": ["The gradients are for atoms at rest. Vzz is the tensor's principal value of largest size. A coupling is the size of eQVzz/h, for the isotope's tabulated quadrupole moment Q (Stone, IAEA, INDC(NDS)-0833, 2021).", "Spin–orbit coupling is left out, which can move the gradients at and beside Au. In our tests it moved some heavy elements' by next to nothing, and Bi's in Bi₂Se₃ by over half.", "The gradient at Ni is less sure than the known error says. In our repeats of gradients over 0.3 × 10²¹ V/m² that passed our other checks, our DFT code's and VASP's sizes differed by over a quarter at 17 of 48 sites of Ni and 12 of 44 of Ir, against 4% of all others.", "The gradients are those of the magnetic state, whose order, uneven filling of the orbitals or slight distortion can give a site a gradient or an asymmetry that the structure's symmetry forbids. Where it makes a site's atoms differ, the largest is given. An NQR line leaves out the hyperfine field of that order, which would split it."], "caution": "The crystal's structure or ground state is in some doubt; see the notes after the results.", "values": {"sites": {"Sc": {"Vzz_1e21_V_per_m2": 0.0}, "Ni": {"Vzz_1e21_V_per_m2": 0.36, "asymmetry": 0.0, "Vzz_axis": "along ⟨111⟩", "isotope": "61Ni", "quadrupole_coupling_size_MHz": 1.42, "highest_NQR_line_MHz": 0.71}, "Au": {"Vzz_1e21_V_per_m2": 0.0}}}, "structure": {"cell": {"a": 6.764}, "sites": [["Sc", "4a", 0, 0, 0], ["Ni", "16e", 0.6246, 0.6246, 0.6246], ["Au", "4c", 0.25, 0.25, 0.25]], "relaxed_in": "r²SCAN", "starting_structure": "a calculated one from the Materials Project"}, "ground_state": {"method": "r²SCAN", "program": "our DFT code", "energy_above_hull_meV_per_atom": 0, "magnetic_order": "ferromagnetic", "kind_of_order_is_decided_in_this_method": false}, "notes_on_the_results": {"notes": ["By Löwdin's projections, Ni's d orbitals hold 8.88 electrons, and dxy + dx²−y² − (dxz + dyz)/2 − dz² is +0.15, with z along the axis of Vzz. These counts move charge from anions to cations, so they compare only between sites with like neighbours, and to about 0.03 electron. A positive imbalance makes Vzz more positive, but uneven p orbitals, which aren't counted, often outweigh it.", "The remaining notes are on the crystal's structure and ground state.", "The magnetic order is undecided, since the lowest states are too close to rank with confidence. DFT often gives a metal weak moments that the real one lacks, so this one's may not be real."]}, "run_times": {"this_property": ["Our DFT code, r²SCAN single point with electric field gradients, 2 runs (6 atoms, spin-polarised): 80 s (13×13×13 k-mesh) and 2.4 min (17×17×17 k-mesh) on 4 vCPUs (Intel Xeon).", "Our DFT code, r²SCAN single point (6 atoms, 11×11×11 k-mesh, spin-polarised): 67 s on 4 vCPUs (Intel Xeon).", "Together these used 19 vCPU-minutes."]}}